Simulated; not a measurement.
{"formula": "Na2PdPtIn4", "space_group": "Amm2", "property": "electric field gradients and quadrupole couplings", "method": {"name": "r²SCAN", "program": "our DFT code", "known_error": "These runs use's own PAW data, which differ from the ground state's."}, "notes": ["The gradients are for atoms at rest. Vzz is the tensor's principal value of largest size. A coupling is the size of eQVzz/h, for the isotope's tabulated quadrupole moment Q (Stone, IAEA, INDC(NDS)-0833, 2021). A site's number counts its element's sites in the structure's order.", "Spin–orbit coupling is left out, which can move the gradients at and beside Pt and In. In our tests it moved some heavy elements' by next to nothing, and Bi's in Bi₂Se₃ by over half.", "We haven't compared a gradient at Pt with measurement, so the known error doesn't cover it."], "caution": "Some of these results are doubtful; see the notes after them.", "values": {"sites": {"Na1": {"Vzz_1e21_V_per_m2": 0.89, "asymmetry": 0.91, "isotope": "23Na", "quadrupole_coupling_size_MHz": 2.23, "highest_NQR_line_MHz": 1.26}, "Na2": {"Vzz_1e21_V_per_m2": -1.12, "asymmetry": 0.91, "isotope": "23Na", "quadrupole_coupling_size_MHz": 2.81, "highest_NQR_line_MHz": 1.58}, "Pd": {"Vzz_1e21_V_per_m2": 3.82, "asymmetry": 0.84, "isotope": "105Pd", "quadrupole_coupling_size_MHz": 60.9, "highest_NQR_line_MHz": 16.6}, "Pt": {"Vzz_1e21_V_per_m2": 11.5, "asymmetry": 0.85, "Vzz_axis": "along c (towards a neighbouring Na)"}, "In1": {"Vzz_1e21_V_per_m2": -5.84, "asymmetry": 0.4, "isotope": "115In", "quadrupole_coupling_size_MHz": 109, "highest_NQR_line_MHz": 17.9}, "In2": {"Vzz_1e21_V_per_m2": 5.04, "asymmetry": 0.76, "isotope": "115In", "quadrupole_coupling_size_MHz": 94.1, "highest_NQR_line_MHz": 14.9}}}, "structure": {"cell": {"a": 7.96, "b": 4.264, "c": 10.363}, "sites": [["Na", "2a", 0, 0, 0], ["Na", "2b", 0.5, 0, 0.1297], ["Pd", "2a", 0, 0, 0.2828], ["Pt", "2b", 0.5, 0, 0.8463], ["In", "4c", 0.1991, 0, 0.7076], ["In", "4c", 0.3011, 0, 0.4205]], "relaxed_in": "r²SCAN", "starting_structure": "a calculated one from the Open Quantum Materials Database"}, "ground_state": {"method": "r²SCAN", "program": "our DFT code", "energy_above_hull_meV_per_atom": 5, "magnetic_order": "none"}, "notes_on_the_results": {"notes": ["By Löwdin's projections in our DFT code, Pt's d orbitals hold 9.20 electrons, and dxy + dx²−y² − (dxz + dyz)/2 − dz² is −0.14, with z along the axis of Vzz. These counts move charge from anions to cations, so they compare only between sites with like neighbours, and to about 0.03 electron. A positive imbalance makes Vzz more positive, but uneven p orbitals, which aren't counted, often outweigh it.", "The gradient at Pd and Pt is what is left of large parts that cancel. In our repeats of gradients over 0.3 × 10²¹ V/m² that passed our other checks, our DFT code's and VASP's sizes differed by over a quarter at 3 of 36 sites of Pd.", "At Na1, Na2, Pd, In1 and In2, a coarser mesh of k-points may change the gradient by up to a quarter, or by 0.04 × 10²¹ V/m² where it is small.", "Where the asymmetry is near 1, Vzz's sign and axis say little."]}, "run_times": {"this_property": ["Our DFT code, r²SCAN single point with electric field gradients (8 atoms, 2,240 k-points): 82 s on 4 vCPUs (Intel Xeon).", "Our DFT code, r²SCAN single point with electric field gradients on a coarser k-mesh as a check (8 atoms, 1,024 k-points): 2.3 min on 4 vCPUs (Intel Xeon).", "Our DFT code, r²SCAN single point (8 atoms, 540 k-points): 77 s on 4 vCPUs (Intel Xeon).", "Together these used 20 vCPU-minutes."]}}